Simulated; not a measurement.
{"formula": "Zn4GaAl7", "space_group": "P-3m1", "property": "relaxed structure and formation energy", "method": {"name": "r²SCAN", "program": "dft", "known_error": "On alloys and other crystals with few anions or none in our tests, it missed measured formation enthalpies by 0.05 eV per atom and volumes by 1.5% on average. Its competing phases and elements may have used any of our builds. Put on one zero, their energies agreed within 0.13 meV per atom in nine of ten, but about one magnetic run in fifty ended in another state."}, "notes": ["A learned potential took the relaxation's first steps, and DFT finished it. No distortion of lower symmetry was looked for, except any that an order of spins or orbitals brings, so the crystal may be unstable against one.", "The hull is built from a list of measured and predicted phases of these elements, in the same method. Most of those were relaxed by a learned potential and then loosely by DFT, which in a few left the potential's cell as it was.", "The states at the Fermi level are averaged over about 0.1 eV.", "A label such as Zn1 counts that element's sites, in the structure's order.", "The formation energy is relative to hcp Zn, α-Ga and fcc Al.", "Our list of phases has no other structure of this formula, so none was compared."], "structure": {"cell": {"a": 2.83, "c": 26.949}, "sites": [["Zn", "2d", "1/3", "2/3", 0.1681], ["Zn", "2d", "1/3", "2/3", 0.4175], ["Ga", "1a", 0, 0, 0], ["Al", "1b", 0, 0, 0.5], ["Al", "2c", 0, 0, 0.2506], ["Al", "2d", "1/3", "2/3", 0.6647], ["Al", "2d", "1/3", "2/3", 0.9145]], "relaxed_in": "r²SCAN", "before_relaxation": {"source": "a calculated one from the Alexandria database", "space_group": "P-3m1", "cell": {"a": 2.953, "c": 25.944}, "sites": [["Zn", "2d", "1/3", "2/3", 0.1675], ["Zn", "2d", "1/3", "2/3", 0.4162], ["Ga", "1a", 0, 0, 0], ["Al", "1b", 0, 0, 0.5], ["Al", "2c", 0, 0, 0.2498], ["Al", "2d", "1/3", "2/3", 0.6659], ["Al", "2d", "1/3", "2/3", 0.9152]]}}, "values": {"formation_energy_eV_per_atom": 0.041, "energy_above_hull_meV_per_atom": 41, "cohesive_energy_eV_per_atom": 2.78, "band_gap_eV": 0.0, "states_at_fermi_level_per_eV_per_atom": 0.34, "unenhanced_sommerfeld_coefficient_mJ_per_K2_per_mol_of_atoms": 0.81, "density_g_per_cm3": 4.62, "volume_Å3_per_atom": 15.57, "magnetic_order": "none", "dimensions_of_bonding": 3, "is_polar": false, "nearest_neighbours_Å": {"Zn–Al": 2.75, "Ga–Al": 2.82}, "neighbours": {"Zn1 and Zn2": "6 Al at 2.75 to 2.76 Å and 6 Zn at 2.83 Å [cuboctahedron]", "Ga": "6 Al at 2.82 Å and 6 Ga at 2.83 Å [cuboctahedron]", "Al1": "6 Zn at 2.76 Å and 6 Al at 2.83 Å [cuboctahedron]", "Al2 and Al3": "3 Zn at 2.75 to 2.76 Å and 9 Al at 2.81 to 2.83 Å [cuboctahedron]", "Al4": "3 Zn at 2.76 Å, 3 Ga at 2.82 Å and 6 Al at 2.83 Å [cuboctahedron]"}, "lowest_mixture_of_other_formulas": [{"formula": "Al", "share_of_atoms": 0.583}, {"formula": "Zn", "share_of_atoms": 0.333}, {"formula": "Ga", "share_of_atoms": 0.083}], "energy_above_that_mixture_meV_per_atom": 41}, "notes_on_the_results": {"notes": ["No lower state came from starting with parallel spins."]}, "run_times": {"relaxation_and_ground_state": ["The learned potential PET-MAD, first guess at the structure, which DFT may not use (12 atoms): 16 s on 4 vCPUs (AMD EPYC).", "r²SCAN single point, 5 runs (12 atoms): from 8 s (225 k-points, light settings) to 14 s (578 k-points) on 4 vCPUs (AMD EPYC), summing to 52 s.", "r²SCAN relaxation, 2 runs (12 atoms): 9 s (225 k-points, 6 steps) and 9 s (578 k-points, 4 steps) on 16 vCPUs (AMD EPYC).", "r²SCAN single point with band energies (12 atoms, 392 k-points, bands at 122 k-points): 8 s on 16 vCPUs (AMD EPYC).", "Together these used 11 vCPU-minutes."]}}